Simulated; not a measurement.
{"formula": "RuZn2Ga", "space_group": "P2_1/m", "property": "electric field gradients and quadrupole couplings", "method": {"name": "r²SCAN", "program": "dft", "known_error": "In our tests on 74 crystals, 83 quadrupole couplings of various elements lay typically 10% from the measured ones, and within 25% four times in five, though small ones can be far off."}, "notes": ["The gradients are for atoms at rest. Vzz is the tensor's principal value of largest size. A coupling is the size of eQVzz/h, for the isotope's tabulated quadrupole moment Q (Stone, IAEA, INDC(NDS)-0833, 2021). A site's number counts its element's sites in the structure's order."], "caution": "Some of these results are doubtful; see the notes after them.", "values": {"sites": {"Ru": {"Vzz_1e21_V_per_m2": 1.04, "asymmetry": 0.28, "isotope": "101Ru", "quadrupole_coupling_size_MHz": 11.6, "highest_NQR_line_MHz": 3.41}, "Zn1": {"Vzz_1e21_V_per_m2": 5.41, "asymmetry": 0.9, "isotope": "67Zn", "quadrupole_coupling_size_MHz": 15.9, "highest_NQR_line_MHz": 4.29}, "Zn2": {"Vzz_1e21_V_per_m2": 6.59, "asymmetry": 0.22, "isotope": "67Zn", "quadrupole_coupling_size_MHz": 19.4, "highest_NQR_line_MHz": 5.78}, "Ga": {"Vzz_1e21_V_per_m2": 6.04, "asymmetry": 0.52, "Vzz_axis": "at 72° to its shortest bond (to Ru)", "isotope": "69Ga", "quadrupole_coupling_size_MHz": 25.0, "highest_NQR_line_MHz": 13.0}}}, "structure": {"cell": {"a": 4.993, "b": 4.204, "c": 5.286, "beta": 95.07}, "sites": [["Ru", "2e", 0.1703, 0.25, 0.1865], ["Zn", "2e", 0.1155, 0.25, 0.6791], ["Zn", "2e", 0.6327, 0.25, 0.5135], ["Ga", "2e", 0.6639, 0.25, 0.0223]], "relaxed_in": "r²SCAN", "starting_structure": "a calculated one from the Alexandria database"}, "ground_state": {"method": "r²SCAN", "program": "dft", "energy_above_hull_meV_per_atom": 48, "magnetic_order": "none"}, "notes_on_the_results": {"notes": ["By Löwdin's projections, Ga's p orbital along the axis of Vzz holds 0.90 electrons, and the two across it 0.87 each on average. These counts move charge from anions to cations, so they compare only between sites with like neighbours, and to about 0.03 electron. In our tests an imbalance of under 0.2 electron followed the gradient poorly.", "At Ru, Zn1 and Zn2, a coarser mesh of k-points may change the gradient by up to a quarter, or by 0.04 × 10²¹ V/m² where it is small.", "Where the asymmetry is near 1, Vzz's sign and axis say little."]}, "run_times": {"this_property": ["r²SCAN single point with electric field gradients, 2 runs (8 atoms): 24 s (1,680 k-points) and 33 s (3,536 k-points) on 16 vCPUs (AMD EPYC).", "r²SCAN single point (8 atoms, 784 k-points): 11 s on 16 vCPUs (AMD EPYC).", "Together these used 18 vCPU-minutes."]}}